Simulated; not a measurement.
{"formula": "Ba2CrNbO6", "space_group": "P6_3/mmc", "property": "magnetic ground state among collinear orders", "method": {"name": "r²SCAN+U (U = 1 eV on Cr)", "program": "dft", "known_error": "On oxides and halides with a U in our tests, it told rightly whether a magnet has a net moment or is an antiferromagnet in 158 of 184, missed measured ordered moments by 0.3 μB on average, and gave an order to 10 of 11 that really have none. Its competing phases and elements may have used one too. Put on one zero, their energies agreed within 0.13 meV per atom in nine of ten, but about one magnetic run in fifty ended in another state."}, "notes": ["The moments are spins alone, and a site's is that within a sphere whose radius is about 0.4 of its atom's shortest bond.", "In our tests on oxides, the gap in r²SCAN with a U missed measured ones by 0.5 eV on average, and was about as often too wide as too narrow."], "caution": "Some of these results are doubtful; see the notes after them.", "structure": {"cell": {"a": 5.749, "c": 18.842}, "sites": [["Ba", "2a", 0, 0, 0], ["Ba", "2c", "1/3", "2/3", 0.25], ["Ba", "4f", "1/3", "2/3", 0.6409], ["Cr", "4e", 0, 0, 0.183], ["Nb", "4f", "1/3", "2/3", 0.0644], ["O", "6g", 0.5, 0, 0], ["O", "6h", 0.8496, 0.6992, 0.25], ["O", "12k", 0.1696, 0.3392, 0.1212]], "relaxed_in": "r²SCAN+U (U = 1 eV on Cr)", "starting_structure": "a calculated one from the Materials Project"}, "values": {"magnetic_order": "antiferromagnetic", "kind_of_order_is_decided_in_this_method": true, "net_moment_μB_per_formula_unit": 0.0, "site_moments_μB": {"Cr": [2.33, -2.33]}, "list_of_orders": [{"order": "spins opposed in all of the Cr–Cr pairs at 2.58 Å, 2/3 at 5.75 Å and none at 6.86 Å", "energy_meV_per_magnetic_atom": -52}, {"order": "the ground state's order (spins opposed in all of the Cr–Cr pairs at 2.58 Å, 2/3 at 5.75 Å and all at 6.86 Å)", "energy_meV_per_magnetic_atom": -51}, {"order": "spins opposed in all of the Cr–Cr pairs at 2.58 Å, none at 5.75 Å and all at 6.86 Å", "energy_meV_per_magnetic_atom": -45}, {"order": "spins opposed in all of the Cr–Cr pairs at 2.58 Å, none at 5.75 Å and none at 6.86 Å", "energy_meV_per_magnetic_atom": -44}, {"order": "parallel spins", "energy_meV_per_magnetic_atom": 0}]}, "ground_state": {"method": "r²SCAN+U", "program": "dft", "energy_above_hull_meV_per_atom": 0}, "notes_on_the_results": {"notes": ["By their coarse meshes of k-points, the list's energies can be several meV off.", "Spins are opposed in all of the Cr–Cr pairs at 2.52 Å.", "This is the lowest state found from ten collinear starts. The list's distances and energies, per Cr, are from rougher runs with fewer k-points, on the structure relaxed from parallel spins. With the two compared states relaxed and with the full k-points, this state lies 61 meV per Cr below parallel spins. The order that is lowest in the list has no final run to set against this one, so the pattern of the opposed spins is in doubt. The list leaves out further states, from −23 up."]}}